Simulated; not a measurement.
{"material": "amorphous Si₆₄B₂₄Ca₁₂ oxynitride with 33% N", "family": "silicate glasses and oxynitrides", "design": {"base": "Si", "second": "B", "second_percent": 24, "third": "Ca", "third_percent": 12, "fourth": null, "fourth_percent": 0, "nitrogen": 33}, "nominal_atomic_percent": {"B": 9.56, "Ca": 4.78, "N": 19.86, "O": 40.31, "Si": 25.49}, "method": "One cell of this glass, which learned potentials quenched from the melt and DFT then relaxed. One cell's values scatter about the glass's. Springs kept the hot anions from pairing. So fast a quench leaves more disorder than a real glass has, and the composition may really crystallise or unmix. VASP then calculated the cells in r²SCAN+rVV10 at one k-point, without spin. A cell counts as relaxed if no force is over 0.15 eV/Å. A learned potential proposes how the ions follow a strain or a field, and directions in which it slides are pinned. That can leave one cell's modulus a fifth too high. The moduli are Voigt's averages, an upper bound. Neighbours are counted within 1.32 times the cation's usual distance to its three nearest anions, and their means are over the cations. The mean bond length averages each kind of bond's median. The formation energy is from the elements' crystals and molecules, whose runs had their own cutoff and k-meshes, with no correction. The electrons' responses are plain r²SCAN's. The spectrum is of independent electrons on a finer mesh, with the empty bands raised by HSE06's shift. Tauc's line is fitted where α is 30,000 to 200,000 per cm, and no gap is given where it ends well below the cells' lowest transitions. The index is at 633 nm, from ε∞ in a finite field, with that spectrum's dispersion.", "check_against_measurements": {"summary": "Against measurements on dense films and bulk glasses of oxides and oxynitrides, this method's mean error, and its root-mean-square error in a change, were: density 1% low and 5% (45 cases); Young's modulus 18% low and 21% (29 cases); index 1% high and 3% (34 cases); dielectric constant κ 3% low and 37% (76 cases); Tauc gap 13% low and 23% (31 cases, and 1 with no value). Over amorphous materials of all sorts, they were 1% high and 2% for 50 bond lengths, and 1% high and 13% for 53 coordination numbers. No formation energy or thermal conductivity was compared.", "properties": {"density": {"bar": "met", "least_change_taken_as_resolved": "12%"}, "Young's modulus": {"bar": "missed, with an error in a change of 21% (23% among films), against a bar of 11% and 64% for predicting no change", "least_change_taken_as_resolved": "26%"}, "refractive index": {"bar": "missed, with an error in a change of 4.1% among films, against a bar of 3.5% and 19% for predicting no change", "least_change_taken_as_resolved": "7%"}, "dielectric constant κ": {"bar": "missed, with an error in a change of 37% (45% among films), against a bar of 15% and 90% for predicting no change", "least_change_taken_as_resolved": "57%"}, "Tauc gap": {"bar": "missed, with an error in a change of 23%, against a bar of 9% and 39% for predicting no change", "least_change_taken_as_resolved": "26%"}, "mean bond length": {"bar": "missed, with an error in a change of 2.7% among films, against a bar of 2% and 22% for predicting no change", "least_change_taken_as_resolved": "4%"}, "mean coordination number": {"bar": "missed, with an error in a change of 13% (15% among films), against a bar of 10% and 69% for predicting no change", "least_change_taken_as_resolved": "17%"}}}, "caution": "Some of these results are doubtful; see the notes after them.", "atoms_in_the_cell": {"B": 10, "Ca": 5, "N": 20, "O": 40, "Si": 25}, "density_g_per_cm3": 2.419, "youngs_modulus_gpa": 81.501, "mean_coordination": 3.95, "mean_bond_length_angstrom": 1.774, "formation_energy_ev_per_atom": -2.232, "static_dielectric_constant": 5.777, "refractive_index": 1.645, "tauc_gap_ev": 5.539, "bulk_modulus_gpa": 55.86, "shear_modulus_gpa": 32.423, "electronic_dielectric_constant": 2.657, "hse06_gap_between_levels_at_gamma_ev": 4.731, "failures": [], "structure_from_the_learned_potential": {"cubic_cell_side_angstrom": 11.012, "positions_angstrom": {"B": [[6.573, 4.58, 10.569], [5.987, 7.137, 10.12], [1.266, 0.226, 2.58], [0.512, 1.749, 8.225], [0.383, 2.05, 2.715], [10.475, 0.09, 4.217], [4.208, 0.324, 0.458], [9.093, 10.388, 7.558], [6.295, 10.899, 5.424], [2.399, 6.695, 0.934]], "Ca": [[3.418, 7.291, 4.018], [2.32, 0.879, 5.766], [2.257, 4.361, 6.99], [9.299, 6.49, 8.55], [1.129, 9.811, 8.18]], "N": [[10.273, 9.631, 4.086], [6.443, 10.169, 1.911], [4.021, 9.879, 0.751], [9.868, 4.825, 9.924], [0.155, 5.95, 6.793], [6.56, 5.801, 9.714], [0.935, 1.117, 1.539], [0.949, 8.64, 6.051], [5.354, 3.746, 10.621], [1.03, 1.036, 9.444], [6.204, 7.878, 0.317], [0.019, 7.688, 9.773], [8.78, 0.206, 8.486], [6.656, 9.835, 4.796], [1.049, 3.447, 2.839], [0.937, 3.306, 0.023], [9.934, 2.461, 2.648], [0.664, 0.8, 3.791], [8.053, 8.275, 2.664], [5.14, 1.27, 1.026]], "O": [[5.292, 8.319, 2.847], [8.619, 6.698, 0.37], [4.378, 4.852, 8.316], [3.034, 0.19, 7.887], [3.315, 3.227, 1.305], [1.333, 9.542, 0.079], [3.826, 2.621, 6.115], [1.445, 5.248, 9.2], [2.089, 7.517, 8.122], [3.107, 2.759, 8.987], [2.001, 5.509, 1.403], [10.497, 8.502, 1.548], [5.501, 2.401, 8.239], [8.583, 5.221, 6.4], [9.579, 7.319, 5.178], [0.56, 1.115, 7.053], [9.687, 9.891, 10.54], [10.178, 4.815, 4.352], [9.22, 10.812, 2.115], [5.72, 3.608, 2.336], [4.424, 5.583, 3.44], [3.355, 0.779, 10.547], [6.208, 6.018, 6.866], [9.292, 0.785, 4.5], [6.721, 5.956, 2.025], [9.874, 1.505, 10.735], [2.64, 6.35, 5.873], [7.393, 1.546, 2.509], [9.843, 4.982, 1.757], [6.884, 5.141, 4.355], [2.604, 7.02, 10.64], [5.857, 0.904, 6.066], [2.055, 10.117, 2.586], [0.322, 3.129, 8.321], [6.484, 3.444, 6.18], [2.576, 7.777, 1.805], [7.663, 4.217, 0.267], [9.468, 9.459, 6.73], [5.214, 7.507, 8.996], [7.515, 0.561, 10.908]], "Si": [[5.53, 6.019, 8.331], [10.396, 8.704, 5.472], [5.332, 2.394, 6.61], [0.471, 1.651, 10.998], [9.079, 5.092, 0.329], [4.884, 2.982, 1.108], [10.429, 4.047, 2.942], [1.457, 6.867, 9.476], [9.502, 9.251, 2.601], [2.724, 1.139, 9.129], [1.84, 3.863, 1.394], [5.855, 5.069, 3.071], [4.595, 3.408, 9.134], [7.037, 4.935, 5.923], [6.693, 9.19, 3.278], [0.317, 4.129, 9.67], [7.479, 7.208, 1.398], [8.941, 0.3, 10.165], [2.467, 9.335, 1.212], [10.821, 8.823, 10.984], [9.97, 5.78, 5.635], [5.371, 9.029, 1.284], [1.418, 7.111, 6.611], [6.715, 0.672, 1.311], [8.9, 1.212, 2.95]]}}, "structure_relaxed_by_dft": {"cubic_cell_side_angstrom": 10.985, "positions_angstrom": {"B": [[6.544, 4.582, 10.533], [5.972, 7.152, 10.079], [1.27, 0.227, 2.59], [0.5, 1.724, 8.19], [0.379, 2.048, 2.73], [10.458, 0.1, 4.237], [4.198, 0.333, 0.458], [9.087, 10.405, 7.55], [6.302, 10.836, 5.443], [2.42, 6.673, 0.914]], "Ca": [[3.375, 7.247, 3.998], [2.342, 0.837, 5.745], [2.245, 4.316, 6.965], [9.291, 6.511, 8.545], [1.184, 9.746, 8.187]], "N": [[10.26, 9.615, 4.09], [6.393, 10.149, 1.967], [4.007, 9.861, 0.742], [9.836, 4.825, 9.876], [0.158, 5.935, 6.798], [6.52, 5.805, 9.676], [0.936, 1.111, 1.545], [0.978, 8.62, 6.045], [5.321, 3.755, 10.587], [1.019, 1.015, 9.413], [6.193, 7.887, 0.305], [0.059, 7.659, 9.754], [8.717, 0.253, 8.46], [6.637, 9.74, 4.847], [1.038, 3.458, 2.825], [0.921, 3.292, 0.016], [9.899, 2.46, 2.661], [0.665, 0.81, 3.8], [8.038, 8.247, 2.668], [5.134, 1.271, 1.024]], "O": [[5.268, 8.269, 2.851], [8.595, 6.699, 0.342], [4.344, 4.861, 8.278], [3.048, 0.18, 7.872], [3.299, 3.206, 1.294], [1.325, 9.532, 0.076], [3.829, 2.581, 6.093], [1.454, 5.215, 9.169], [2.122, 7.482, 8.09], [3.087, 2.755, 8.946], [1.985, 5.498, 1.372], [10.472, 8.488, 1.544], [5.498, 2.421, 8.213], [8.553, 5.211, 6.39], [9.558, 7.318, 5.197], [0.575, 1.091, 7.011], [9.652, 9.849, 10.482], [10.142, 4.834, 4.335], [9.181, 10.788, 2.129], [5.719, 3.596, 2.322], [4.393, 5.553, 3.408], [3.331, 0.794, 10.535], [6.168, 6.016, 6.821], [9.259, 0.777, 4.519], [6.683, 5.946, 1.979], [9.844, 1.489, 10.714], [2.637, 6.295, 5.851], [7.352, 1.54, 2.552], [9.808, 4.984, 1.745], [6.869, 5.164, 4.321], [2.656, 6.99, 10.593], [5.893, 0.888, 6.078], [2.052, 10.08, 2.596], [0.303, 3.104, 8.29], [6.476, 3.437, 6.13], [2.583, 7.758, 1.786], [7.635, 4.219, 0.259], [9.499, 9.465, 6.749], [5.199, 7.533, 8.941], [7.489, 0.523, 10.908]], "Si": [[5.495, 6.036, 8.29], [10.391, 8.695, 5.481], [5.342, 2.376, 6.584], [0.467, 1.632, 10.977], [9.052, 5.087, 0.313], [4.871, 2.975, 1.098], [10.393, 4.047, 2.934], [1.494, 6.832, 9.442], [9.48, 9.227, 2.613], [2.712, 1.131, 9.111], [1.829, 3.855, 1.38], [5.835, 5.063, 3.041], [4.568, 3.42, 9.099], [7.015, 4.938, 5.89], [6.668, 9.141, 3.305], [0.306, 4.11, 9.631], [7.46, 7.205, 1.386], [8.902, 0.297, 10.135], [2.463, 9.322, 1.208], [10.792, 8.8, 10.952], [9.946, 5.772, 5.638], [5.348, 9.008, 1.296], [1.429, 7.082, 6.59], [6.697, 0.662, 1.342], [8.866, 1.215, 2.973]]}}, "notes_on_the_results": {"known_limit": "Over the 6 cells of amorphous Si₆₄B₂₄Ca₁₂ oxynitride with 33% N, 12 of the 58 B atoms have only two neighbours. The learned potential's fast quench often leaves such atoms, so boron's coordination here, and the properties that depend on it, needn't be a real glass's."}, "run_times": ["melt and quench on the learned potential PET-MAD-S 1.6 (with VASP's single points, to correct its pressure), 6 runs (98 to 103 atoms): 3,402 to 5,025 s each on 4 vCPUs (Intel Xeon).", "r²SCAN+rVV10 relaxation in VASP, 6 runs (98 to 103 atoms): 235 to 586 s each on 16 vCPUs (AMD EPYC, Intel Xeon).", "r²SCAN response to a field in VASP, 4 runs (98 to 101 atoms): 645 to 1,415 s each on 16 vCPUs (AMD EPYC, Intel Xeon).", "r²SCAN response to a field in VASP (again, by damped steps, as the Born charges had missed their sum rule) (100 atoms): 1,107 s on 16 vCPUs (AMD EPYC).", "r²SCAN+rVV10 force constants in VASP, 4 runs (98 to 101 atoms): 342 to 637 s each on 16 vCPUs (AMD EPYC, Intel Xeon).", "r²SCAN+rVV10 elastic constants in VASP, 6 runs (98 to 103 atoms): 366 to 1,082 s each on 16 vCPUs (AMD EPYC, Intel Xeon).", "HSE06 levels in VASP, 4 runs (98 to 101 atoms): 55 to 154 s each on 16 vCPUs (AMD EPYC).", "r²SCAN optical spectrum in VASP, 4 runs (98 to 101 atoms): 288 to 337 s each on 16 vCPUs (AMD EPYC, Intel Xeon)."]}